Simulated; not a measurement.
{"formula": "PbCdF4", "space_group": "P4/mmm", "property": "refractive index and optical absorption", "method": {"name": "r²SCAN by independent particles, moved to HSE06's gap, without excitons, local fields, phonons or spin–orbit coupling", "program": "dft", "known_error": "In our tests on 54 crystals with direct gaps over 1.2 eV, it missed the refractive index measured below the gap by 3% on average, while Abbe numbers were about a quarter too high, and absorption near the edge was often only half the measured."}, "notes": ["If p, d or f levels of Pb form a band edge, spin–orbit coupling mixes them, which can shrink the spread between polarisations.", "The onsets rest on HSE06's gap, which is too narrow in such halides, and leave out excitons, which lower a real edge and so take back part of that error. In our tests on five, that gap lay from 1.5 eV under the measured edge of absorption to 0.3 above it.", "In our tests on five halides of Tl or Pb, HSE06's gap with the coupling was 0.4 to 1.0 eV narrower than the measured one.", "The remaining notes are on the crystal's structure and ground state.", "Without spin–orbit coupling, the gap in r²SCAN of a halide of Tl or Pb is typically about 10% too narrow.", "With spin–orbit coupling a gap in r²SCAN is usually too narrow, so it needn't be nearer the real one than the gap without."], "caution": "Some of these results are doubtful; see the notes after them.", "values": {"refractive_index_at_long_wavelengths": 1.73, "electronic_permittivity": 3.0, "refractive_index_at_589_nm": 1.76, "refractive_index_at_589_nm_by_polarisation": {"across c": 1.76, "along c": 1.77}, "birefringence_at_long_wavelengths": 0.011, "birefringence_at_589_nm": 0.011, "abbe_number": 39, "onset_of_direct_absorption_at_1_per_μm_eV": 5.25, "onset_above_band_gap_eV": 0.68, "onset_of_direct_absorption_at_10_per_μm_eV": 5.97, "direct_absorption_at_589_nm_per_μm": 0, "efficiency_of_an_ideal_solar_cell_0.5_μm_thick_by_direct_absorption_percent": 0.0}, "structure": {"cell": {"a": 3.954, "c": 5.757}, "sites": [["Pb", "1a", 0, 0, 0], ["Cd", "1d", 0.5, 0.5, 0.5], ["F", "4i", 0, 0.5, 0.2712]], "relaxed_in": "r²SCAN", "starting_structure": "a calculated one, made by putting other elements into a structure from the Materials Project or the Crystallography Open Database and relaxing it with the learned potential PET-OMat"}, "ground_state": {"method": "r²SCAN", "program": "dft", "energy_above_hull_meV_per_atom": 21, "magnetic_order": "none"}, "notes_on_the_results": {"notes": ["Every transition is moved up by 1.01 eV, which makes the least direct gap 5.25 eV, as in HSE06. The band gap in HSE06 is 4.57 eV, and without phonons nothing is absorbed between the two.", "The transition across r²SCAN's least direct gap, at Z, is allowed: its Kane energy 2|p|²/m is 2.67 eV, as a mean over polarisations (0.00 across c and 8.0 along c).", "Some polarisation reaches 1 per μm at 5.25 eV, and at 5.93 eV all of them do, a spread of 0.69 eV. By axis, it is first reached at 5.93 eV across c and 5.25 eV along c.", "Up to 12 eV, the mean ε₂, smoothed by 0.1 eV, has peaks of 3.2 at 6.3 eV, 3.8 at 8.0 eV, 3.7 at 9.3 eV and 2.6 at 11.3 eV.", "Spin–orbit coupling, which is left out, narrows the least direct gap by 0.14 eV, and may move the onsets by as much.", "The remaining notes are on the crystal's structure and ground state.", "The crystal's relaxation began in space group I4/mcm with 12 atoms in the primitive cell, and ended within 0.03 Å of the higher symmetry of space group P4/mmm."]}, "run_times": {"this_property": ["HSE06 single point (6 atoms, 64 k-points): 8 s on 16 vCPUs (Intel Xeon).", "r²SCAN single point with independent-particle optics (6 atoms, 245 k-points, 51 bands, k·p interpolation between the k-points): 11 s on 4 vCPUs (AMD EPYC).", "r²SCAN single point with independent-particle optics (6 atoms, 245 k-points, 1 k-point for the optics, 12 empty bands): 4 s on 4 vCPUs (AMD EPYC).", "Together these used 3.1 vCPU-minutes."]}}